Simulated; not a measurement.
{"formula": "TiAg4Zn5", "space_group": "P4/mmm", "property": "relaxed structure and formation energy", "method": {"name": "r²SCAN", "program": "dft", "known_error": "On alloys and other crystals with few anions or none in our tests, it missed measured formation enthalpies by 0.05 eV per atom and volumes by 1.5% on average. Its competing phases and elements may have used any of our builds. Put on one zero, their energies agreed within 0.13 meV per atom in nine of ten, but about one magnetic run in fifty ended in another state."}, "notes": ["A learned potential took the relaxation's first steps, and DFT finished it. No distortion of lower symmetry was looked for, except any that an order of spins or orbitals brings, so the crystal may be unstable against one.", "The hull is built from a list of measured and predicted phases of these elements, in the same method. Most of those were relaxed by a learned potential and then loosely by DFT, which in a few left the potential's cell as it was.", "In our tests the cohesive energies of 22 transition metals missed by 0.4 eV per atom on average, and a compound carries its elements' errors in proportion.", "The states at the Fermi level are averaged over about 0.1 eV.", "A label such as Ag1 counts that element's sites, in the structure's order.", "The formation energy is relative to ω-Ti (lower in r²SCAN than its usual form), fcc Ag and hcp Zn.", "Our list of phases has no other structure of this formula, so none was compared.", "r²SCAN can give a metal moments that are too large, or that the real one lacks, and can choose the wrong order."], "caution": "Some of these results are doubtful; see the notes after them.", "values": {"formation_energy_eV_per_atom": -0.078, "energy_above_hull_meV_per_atom": 40, "cohesive_energy_eV_per_atom": 2.43, "band_gap_eV": 0.0, "states_at_fermi_level_per_eV_per_atom": 0.3, "unenhanced_sommerfeld_coefficient_mJ_per_K2_per_mol_of_atoms": 0.71, "density_g_per_cm3": 8.63, "volume_Å3_per_atom": 15.52, "magnetic_order": "ferromagnetic", "kind_of_order_is_decided_in_this_method": false, "net_moment_μB_per_formula_unit": 1.01, "dimensions_of_bonding": 3, "is_polar": false, "nearest_neighbours_Å": {"Ag–Zn": 2.75, "Ti–Zn": 2.78}, "neighbours": {"Ti": "8 Zn at 2.78 Å and 4 Ti at 2.90 Å [cuboctahedron]", "Ag1": "8 Zn (4 at 2.75 and 4 at 2.76 Å) and 4 Ag at 2.90 Å [cuboctahedron]", "Ag2": "8 Zn at 2.76 Å and 4 Ag at 2.90 Å [cuboctahedron]", "Zn1": "8 Ag at 2.76 Å and 4 Zn at 2.90 Å [cuboctahedron]", "Zn2": "4 Ag at 2.76 Å, 4 Ti at 2.78 Å and 4 Zn at 2.90 Å [cuboctahedron]", "Zn3": "8 Ag (4 at 2.75 and 4 at 2.76 Å) and 4 Zn at 2.90 Å [cuboctahedron]"}, "shortest_distances_of_other_pairs_Å": {"Ti–Ag": 3.72}, "lowest_mixture_of_other_formulas": [{"formula": "Ag2Zn", "space_group": "P-62m", "share_of_atoms": 0.375, "formation_energy_eV_per_atom": -0.038, "structure_is_from": "Alexandria"}, {"formula": "Ag6Zn7", "space_group": "R-3m", "share_of_atoms": 0.325, "formation_energy_eV_per_atom": -0.052, "structure_is_from": "Alexandria"}, {"formula": "TiZn2", "space_group": "P6_3/mmc", "share_of_atoms": 0.3, "formation_energy_eV_per_atom": -0.29, "structure_is_from": "the Materials Project"}], "energy_above_that_mixture_meV_per_atom": 40}, "structure": {"cell": {"a": 2.898, "c": 18.485}, "sites": [["Ti", "1a", 0, 0, 0], ["Ag", "2g", 0, 0, 0.201], ["Ag", "2g", 0, 0, 0.4003], ["Zn", "1d", 0.5, 0.5, 0.5], ["Zn", "2h", 0.5, 0.5, 0.1013], ["Zn", "2h", 0.5, 0.5, 0.3003]], "relaxed_in": "r²SCAN", "before_relaxation": {"source": "a calculated one from the Alexandria database", "space_group": "P4/mmm", "cell": {"a": 2.883, "c": 19.405}, "sites": [["Ti", "1a", 0, 0, 0], ["Ag", "2g", 0, 0, 0.1981], ["Ag", "2g", 0, 0, 0.3991], ["Zn", "1d", 0.5, 0.5, 0.5], ["Zn", "2h", 0.5, 0.5, 0.0984], ["Zn", "2h", 0.5, 0.5, 0.2977]]}}, "notes_on_the_results": {"notes": ["The magnetic order is undecided, since the lowest states are too close to rank with confidence."]}, "run_times": {"relaxation_and_ground_state": ["The learned potential PET-MAD, first guess at the structure, which DFT may not use (10 atoms): 14 s on 4 vCPUs (AMD EPYC).", "r²SCAN single point, 11 runs: from 10 s (10 atoms, 196 k-points, light settings) to 58 s (10 atoms, 576 k-points, spin-polarised) on 4 vCPUs (AMD EPYC), summing to 4.9 min.", "r²SCAN single point, 11 runs (spin-polarised): from 12 s (20 atoms, 121 k-points, light settings) to 2.5 min (40 atoms, 288 k-points) on 16 vCPUs (AMD EPYC), summing to 8.5 min.", "r²SCAN relaxation (10 atoms, 242 k-points, spin-polarised, 5 steps): 15 s on 16 vCPUs (AMD EPYC).", "r²SCAN single point with band energies (10 atoms, 1,152 k-points, bands at 171 k-points, spin-polarised): 31 s on 16 vCPUs (AMD EPYC).", "Together these used 2.8 vCPU-hours."]}}